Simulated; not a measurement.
{"formula": "Ni6Rh2Pt", "space_group": "C2/m", "property": "Bader charges", "method": {"name": "r²SCAN, with Bader's analysis of the density", "program": "our DFT code", "known_error": "In our tests on over 100 crystals, our DFT code's and VASP's mean charges of an element differed by 0.01 e in the median, and by about 0.3 e at most, in perchlorates, where our DFT code's match a calculation with all the electrons."}, "notes": ["Sites are numbered by element in the order of the structure's list, and are given only where an element's atoms differ by 0.05 e or more.", "A Bader charge is not an oxidation state: in a salt it's usually smaller, and in an alloy it also counts how the atoms share the space.", "Our own script averages the atoms' charges, and gives any maximum of the density on a bond between two like atoms of a non-metal or metalloid to those atoms.", "Electrons between the atoms, as in an electride, count as an atom's unless the density has a maximum there.", "The values leave out spin–orbit coupling.", "The remaining notes are on the crystal's structure and ground state.", "The magnetic orders were compared without spin–orbit coupling, which is strong on Rh, and can change which is lowest.", "r²SCAN can give a metal moments that are too large, or that the real one lacks, and can choose the wrong order."], "structure": {"cell": {"a": 8.052, "b": 3.66, "c": 7.684, "beta": 107.53}, "sites": [["Ni", "4i", 0.0038, 0, 0.3416], ["Ni", "4i", 0.3361, 0, 0.1177], ["Ni", "4i", 0.3384, 0, 0.4482], ["Rh", "4i", 0.3234, 0, 0.7647], ["Pt", "2a", 0, 0, 0]], "relaxed_in": "r²SCAN", "starting_structure": "a calculated one from the Alexandria database"}, "values": {"mean_charges_e": {"Ni": 0.16, "Rh": -0.2, "Pt": -0.56}, "charges_of_unlike_sites_e": {"Ni1": 0.14, "Ni2": 0.25, "Ni3": 0.09}, "mean_basin_volumes_Å3": {"Ni": 10.5, "Rh": 14.3, "Pt": 16.3}}, "ground_state": {"method": "r²SCAN", "program": "our DFT code", "energy_above_hull_meV_per_atom": 20, "magnetic_order": "ferromagnetic"}, "run_times": {"this_property": ["Our DFT code, r²SCAN single point with Bader charges (9 atoms, 960 k-points, spin-polarised): 88 s on 16 vCPUs (AMD EPYC)."]}}